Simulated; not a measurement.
{"formula": "Ca2ZrO4", "space_group": "Pbam", "property": "point defect", "of": {"defect": "Al on Zr's site"}, "method": {"name": "r²SCAN supercell at one k-point, searched from several starting structures in PBEsol, relaxed in VASP, given its energies by single points in our DFT code, corrected for its size, and set against HSE06's band edges", "program": "VASP 6.6.1 for the supercells' structures, with our DFT code for their energies, our DFT code for the band edges and the permittivity, and pydefect 0.10.1 for the correction", "known_error": "Twenty-four acceptors' levels were 0.26 eV from measured ones on average, and mostly too deep, and localised holes were up to 0.8 eV too deep; formation energies were 0.5 eV off for Schottky and Frenkel pairs, nearly all in halides, and a like calculation of neutral oxygen vacancies was 0.8 eV off. All those tests but the oxygen vacancies' had VASP's energies for the supercells, and not our DFT code's. The cells weren't relaxed again in our DFT code, which would usually change the energies only slightly. A capture's relaxation and emission peak are more sensitive to that."}, "notes": ["Charges from +1 to −1 were calculated, in a supercell of 84 atoms whose images lie 11.4 Å apart. There, at one mean-value k-point, away from Γ, VASP relaxed ten defect structures with PBEsol, and then, with r²SCAN, the best at each charge that the defect held. A relaxation stops, often at its first step in the second functional, once it is predicted to gain under 4 meV more in the first or 8 meV in the second, and that gain is counted. One that runs out of steps may have up to 50 meV left. The size correction (after Kumagai and Oba) uses a static permittivity of 13 to 25 by axis.", "This Al has no valence electron left to give once the defect's charge is −1, so at +1 the further holes are on the host's atoms. Only the nearest neighbours are listed, so longer bonds may be left out. HSE06 often makes so wide a gap too narrow, by a few tenths of an eV or, in the widest, by over 2 eV, so levels may lie further from one edge or both than is given, and one just inside the true gap may be missed. The edges' error also passes into the formation energies of charged states, and of those with a shallow or localised carrier.", "The remaining notes are on the crystal's structure and ground state.", "The gap in r²SCAN is typically 20 to 30% too narrow, by our tests."], "caution": "Some of these results are doubtful; see the notes after them.", "values": {"host_band_gap_eV": 5.46, "stable_charges": [1, 0, -1], "transition_levels": [{"charges": "+1/0", "above_valence_band_eV": null, "below_conduction_band_eV": null}, {"charges": "0/-1", "above_valence_band_eV": 1.29, "below_conduction_band_eV": 4.17, "kind": "hole localised at the defect"}], "formation_energy_with_fermi_level_at_valence_band_top_eV": {"+1": null, "0": 2.14, "-1": 3.43}, "formation_energy_with_fermi_level_in_mid_gap_eV": 0.7, "growth_for_these_energies": {"favours_the_defect": "most", "chemical_potentials_from_elements_at_0_K_eV": {"Al": -6.8, "Zr": -9.38}, "in_equilibrium_with": ["O₂ gas at 1000 K and 1 bar", "solid CaO from the Materials Project", "solid Ca₂Al₂O₅ from the Materials Project"]}, "unpaired_electrons": {"+1": null, "0": 1, "-1": 0}, "capture_of_a_carrier": {"charge_before": 0, "captures": "electron", "zero_phonon_line_eV": 4.18, "relaxation_energy_eV": 1.46, "mean_phonon_energy_meV": 57, "huang_rhys_factor": 25.5, "classical_barrier_to_nonradiative_capture_eV": 1.26, "emission_peak_if_radiative_eV": 2.71, "emission_width_at_300_K_eV": 0.76}}, "structure": {"cell": {"a": 5.716, "b": 9.854, "c": 3.289}, "sites": [["Ca", "4g", 0.0667, 0.3197, 0], ["Zr", "2b", 0, 0, 0.5], ["O", "4g", 0.2293, 0.0439, 0], ["O", "4h", 0.1389, 0.8055, 0.5]], "relaxed_in": "r²SCAN", "starting_structure": "a calculated one from the Open Quantum Materials Database"}, "ground_state": {"method": "r²SCAN", "program": "our DFT code", "energy_above_hull_meV_per_atom": 0, "magnetic_order": "none"}, "notes_on_the_results": {"notes": ["Aligned by the mean electrostatic potential, HSE06's valence-band top lies 0.74 eV below r²SCAN's, and its conduction-band bottom 0.37 eV above r²SCAN's, whose gap is 4.36 eV with the supercell's settings. Unless it is said below, a deep level stays put while those edges move, so its depth changes by that edge's shift.", "The formation energies and levels are from single points in our DFT code with r²SCAN, at the same k-point, on the structures that VASP relaxed: the perfect cell's and the defect's at charges of +1, 0 and −1, and also as the trapped hole distorts it. The elements' energies are our DFT code's too, as the chemical potentials are. The structures, the spins, the orbitals that decide which states count and the relaxation that follows a capture are VASP's. So are r²SCAN's own gap and band edges above, and the energy by which the perfect crystal traps a carrier, which therefore compares only roughly with the energies here.", "The level (+1/0) isn't settled, since if the localised hole comes out too deep, it comes out too near the valence band. At the level (0/−1) the hole is localised on a pair of O that were 2.77 Å apart. Its energy is taken from the orbital that it empties, in the distorted cell with that orbital filled, since r²SCAN would spread it out, and moves with the valence-band top from r²SCAN to HSE06.", "At a charge of −1, it has 6 O at 1.89 to 2.12 Å, where Zr had 6 O at 2.07 to 2.15 Å. At a charge of +1, it has 6 O at 1.79 to 2.13 Å, where Zr had 6 O at 2.07 to 2.15 Å, and lies 0.3 Å off the site, and 2 O atoms have moved 0.7 Å towards the defect's site, and two O have formed a bond of 1.55 Å. At a charge of 0 the defect has the localised hole. It is shared by two O, which close from 2.77 to 2.38 Å and hold 46% and 42% of its orbital.", "At a charge of 0 the defect can capture an electron from the conduction-band bottom, which frees 4.18 eV. The atoms then move, by 2.4 amu^½ Å in mass-weighted distance, and give 1.46 eV to phonons, so the emission peaks at 2.71 eV. Of that relaxation, 0.39 eV is the correction for the cell's size, mostly for the ions' polarisation beyond it. The motion and its forces are only those within the cell. By the forces that set off that motion, the phonons' mean energy is 57 meV, and so the Huang–Rhys factor is 25. That makes the band 0.68 eV wide at half its height in the cold, and 0.76 eV at 300 K. The two states' parabolas cross 1.3 eV up, which is the classical barrier to capture without light. Any error in HSE06's gap passes into these energies. Stiff modes rule the phonons' mean energy, so the Huang–Rhys factor is a lower bound. The electron is taken from its band's edge, though by this method it first traps itself in this crystal, by 0.38 eV, which would lower the zero-phonon line by as much. In our tests in GaN, this method's emission peaks were 0.15 to 0.9 eV too low.", "By this method a hole also traps itself in the perfect crystal, by 0.45 eV, so no more than the rest of its depth binds it to the defect.", "O₂ is taken as no richer than at 1000 K and 1 bar, and all else is at 0 K. With the Fermi level less than 2.03 eV below the conduction-band bottom its energy is below zero, so it would form until it had pushed the Fermi level back.", "With two or more holes, this defect may have a lower structure than the search found, since two O atoms can then bond, and not every pair was tried. So the values that this is likeliest to change aren't given, and the others are for the structures that were found.", "The remaining notes are on the crystal's structure and ground state.", "Learned potentials relaxed some other structures of this formula and put them higher, and DFT didn't calculate them, so one may still be lower."]}, "run_times": {"this_property": ["Our DFT code, r²SCAN single point, 6 runs: from 11 s (84 atoms, 1 k-point) to 61 s (84 atoms, 1 k-point, spin-polarised) on 4 vCPUs (Intel Xeon), summing to 2.9 min.", "Our DFT code, HSE06 single point with band energies (14 atoms, 30 k-points, bands at 1 k-point): 30 s on 16 vCPUs (AMD EPYC).", "Our DFT code, r²SCAN single point with band energies, 2 runs (14 atoms, 135 k-points): 13 s (bands at 4 k-points) and 14 s (bands at 16 k-points) on 4 vCPUs (Intel Xeon).", "Our DFT code, r²SCAN DFPT Γ-point phonons, permittivity and Born charges with their ground state (14 atoms, 60 k-points, further k-points of its own for the field's response): 68 s on 4 vCPUs (Intel Xeon 6975P-C).", "pydefect, finite-size charge corrections, 17 runs: 2 to 5 s each on 4 vCPUs (AMD EPYC), summing to 44 s.", "Its runs, timed or not, include those on the perfect crystal, and any on an element, but not those behind its hull of competing phases."]}}